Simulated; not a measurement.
{"formula": "Sc2TiSe4", "space_group": "C2/m", "property": "magnetic ground state among collinear orders", "method": {"name": "r²SCAN", "program": "dft", "known_error": "On insulators without a U in our tests, it told rightly whether a magnet has a net moment or is an antiferromagnet in 124 of 135, missed measured ordered moments by 0.4 μB on average, and gave an order to 9 of 22 that really have none. Its competing phases and elements may have used any of our builds. Put on one zero, their energies agreed within 0.13 meV per atom in nine of ten, but about one magnetic run in fifty ended in another state."}, "notes": ["The moments are spins alone, and a site's is that within a sphere whose radius is about 0.4 of its atom's shortest bond."], "caution": "Some of these results are doubtful; see the notes after them.", "structure": {"cell": {"a": 14.099, "b": 3.819, "c": 6.72, "beta": 118.8}, "sites": [["Sc", "4i", 0.2591, 0, 0.2444], ["Ti", "2a", 0, 0, 0], ["Se", "4i", 0.1195, 0, 0.7948], ["Se", "4i", 0.3711, 0, 0.7128]], "relaxed_in": "r²SCAN", "starting_structure": "a calculated one from the Alexandria database"}, "values": {"magnetic_order": "antiferromagnetic", "kind_of_order_is_decided_in_this_method": true, "net_moment_μB_per_formula_unit": 0.0, "site_moments_μB": {"Sc": [0.03, -0.03], "Ti": [1.21, -1.21]}, "list_of_orders": [{"order": "the ground state's order (spins opposed in all of the Ti–Ti pairs at 3.83 Å, none at 6.74 Å and half at 7.26 Å)", "energy_meV_per_magnetic_atom": -46}, {"order": "spins opposed in all of the Ti–Ti pairs at 3.83 Å, half at 6.74 Å and half at 7.26 Å", "energy_meV_per_magnetic_atom": -44}, {"order": "spins opposed in all of the Ti–Ti pairs at 3.83 Å, all at 6.74 Å and half at 7.26 Å", "energy_meV_per_magnetic_atom": -41}, {"order": "spins opposed in none of the Ti–Ti pairs at 3.83 Å, all at 6.74 Å and all at 7.26 Å", "energy_meV_per_magnetic_atom": -7.5}, {"order": "parallel spins", "energy_meV_per_magnetic_atom": 0}]}, "ground_state": {"method": "r²SCAN", "program": "dft", "energy_above_hull_meV_per_atom": 20}, "notes_on_the_results": {"notes": ["By their coarse meshes of k-points, the list's energies can be several meV off.", "Spins are opposed in all of the Ti–Ti pairs at 3.82 Å. The spins form alternating (110) layers, 3.6 Å apart.", "This is the lowest state found from eight collinear starts. The list's distances and energies, per Ti, are from rougher runs with fewer k-points, on the structure relaxed from parallel spins. With the two compared states relaxed and with the full k-points, this state lies 56 meV per Ti below parallel spins. The list leaves out further states, from −2.8 up. In the list, the states at −7.5 and 0 are metals.", "Without a U, the gap in r²SCAN of a compound with moments on an open d shell can be several times too narrow."]}}